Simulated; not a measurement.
{"formula": "V3Sb(PO4)6", "space_group": "P1", "property": "Mössbauer parameters", "of": {"nucleus": "121Sb"}, "method": {"name": "r²SCAN", "program": "dft", "known_error": "In our tests its isomer shifts missed 16 measured ones by 0.5 mm/s on average, and its quadrupole couplings missed 83 measured ones of various elements, three of them Sb's, by 10% in the median."}, "notes": ["The parameters are for atoms at rest. Velocities are for the γ ray of 37.13 keV. The coupling is eQVzz, for the ground level's tabulated quadrupole moment Q of −543 mb (Stone, IAEA, INDC(NDS)-0833, 2021).", "The hyperfine field rests on the calculated magnetic order, leaves out its orbital and dipolar parts, and isn't given as a value. At Sb in Pd₂MnSb it was 15% too large (Phys. Rev. C 13, OSTI 7362589).", "The isomer shift is against InSb, from the density at the nucleus by a straight line that is fitted to the measured shifts of 16 sites. In our tests that line put InSb itself at +0.47 mm/s, and not at zero. How well it ranks similar crystals hasn't been tested.", "Spin–orbit coupling is left out, which can move the gradients at and beside Sb. In our tests it moved some heavy elements' by next to nothing, and Bi's in Bi₂Se₃ by over half.", "The gradients are those of the magnetic state, whose order, uneven filling of the orbitals or slight distortion can give a site a gradient or an asymmetry that the structure's symmetry forbids.", "The remaining notes are on the crystal's structure and ground state.", "r²SCAN can choose the wrong magnetic order, or give one to a crystal that really has none."], "caution": "The crystal's structure or ground state is in some doubt; see the notes after the results.", "structure": {"cell": {"a": 8.293, "b": 8.331, "c": 8.68, "alpha": 61.4, "beta": 61.88, "gamma": 60.16}, "sites": [["V", "1a", 0, 0, 0], ["V", "1a", 0.2125, 0.2191, 0.3569], ["V", "1a", 0.7179, 0.7203, 0.8423], ["Sb", "1a", 0.5028, 0.5036, 0.4879], ["P", "1a", 0.1033, 0.3961, 0.6682], ["P", "1a", 0.3275, 0.8939, 0.1666], ["P", "1a", 0.3888, 0.831, 0.675], ["P", "1a", 0.6132, 0.3213, 0.1738], ["P", "1a", 0.8273, 0.106, 0.6728], ["P", "1a", 0.8928, 0.6123, 0.1709], ["O", "1a", 0.0152, 0.113, 0.5113], ["O", "1a", 0.0485, 0.4105, 0.2015], ["O", "1a", 0.0569, 0.2273, 0.8406], ["O", "1a", 0.0954, 0.3901, 0.4998], ["O", "1a", 0.1274, 0.9612, 0.1433], ["O", "1a", 0.2297, 0.8538, 0.8558], ["O", "1a", 0.3095, 0.3756, 0.6457], ["O", "1a", 0.3289, 0.0401, 0.2206], ["O", "1a", 0.3414, 0.6933, 0.3234], ["O", "1a", 0.3693, 0.0223, 0.5193], ["O", "1a", 0.3731, 0.6747, 0.6386], ["O", "1a", 0.411, 0.322, 0.2164], ["O", "1a", 0.4846, 0.8721, 0.987], ["O", "1a", 0.5891, 0.7535, 0.6999], ["O", "1a", 0.6314, 0.326, 0.3414], ["O", "1a", 0.652, 0.4891, 0.0041], ["O", "1a", 0.6657, 0.3119, 0.6494], ["O", "1a", 0.7017, 0.6267, 0.3361], ["O", "1a", 0.7642, 0.959, 0.6827], ["O", "1a", 0.7669, 0.1268, 0.146], ["O", "1a", 0.8475, 0.6676, 0.9969], ["O", "1a", 0.862, 0.0502, 0.8526], ["O", "1a", 0.9575, 0.5906, 0.6974], ["O", "1a", 0.9579, 0.7656, 0.1499]], "relaxed_in": "r²SCAN", "starting_structure": "a calculated one from the Materials Project"}, "values": {"sites": {"Sb": {"isomer_shift_mm_per_s": 9.75, "quadrupole_coupling_mm_per_s": -0.57, "Vzz_1e21_V_per_m2": 1.29, "asymmetry": 0.35, "Vzz_axis": "at 14° to its shortest bond (to O)", "contact_hyperfine_field_T": null}}}, "ground_state": {"method": "r²SCAN", "program": "dft", "energy_above_hull_meV_per_atom": 9, "magnetic_order": "ferromagnetic"}, "notes_on_the_results": {"notes": ["At Sb the calculation gives a contact hyperfine field of +1.5 T, counted as positive along the crystal's net spin moment.", "By Löwdin's projections, Sb's valence shell holds 0.91 s and 1.65 p electrons, of which the p orbital along the axis of Vzz holds 0.55 electrons, and the two across it 0.55 each on average. These counts move charge from anions to cations, so they compare only between sites with like neighbours, and to about 0.03 electron. In our tests an imbalance of under 0.2 electron followed the gradient poorly. In a few test crystals an s electron was worth about −19 mm/s of shift, and a p electron +1.", "The remaining notes are on the crystal's structure and ground state.", "The crystal's relaxation began in space group R3 with 34 atoms in the primitive cell, and didn't keep that symmetry.", "Without a U, the gap in r²SCAN of a compound with moments on an open d shell can be several times too narrow."]}, "run_times": {"this_property": ["r²SCAN single point with electric field gradients (68 atoms, 54 k-points, spin-polarised): 6.6 min on 16 vCPUs (AMD EPYC).", "r²SCAN single point (68 atoms, 54 k-points, spin-polarised): 8.6 min on 16 vCPUs (AMD EPYC).", "Together these used 4.1 vCPU-hours."]}}